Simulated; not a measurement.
{"formula": "BaCuGaF6", "space_group": "C2", "property": "effective masses", "method": {"name": "r²SCAN without spin–orbit coupling or phonons, as the bare bands' conductivity masses, averaged over each edge's carriers at 300 K", "program": "The DFT code and BoltzTraP2 26.3.1"}, "notes": ["A carrier's mass is the harmonic mean over directions.", "The distance to the next band is the least at one k-point, among the states within 0.1 eV of the edge.", "Values are capped at 50 mₑ. A heavier mass is only rough, and the interpolation's noise can make it far too light.", "Coordinates of k are in the reciprocal axes of the conventional cell.", "The remaining notes are on the crystal's structure and ground state.", "r²SCAN puts Cu's and Ag's filled d levels too high, so such a compound's gap is typically 1 to 2 eV too narrow, and can close."], "caution": "Some of these results are doubtful; see the notes after them.", "structure": {"cell": {"a": 5.566, "b": 9.66, "c": 5.245, "beta": 92.63}, "sites": [["Ba", "2a", 0, 0, 0], ["Cu", "2b", 0, 0.3341, 0.5], ["Ga", "2b", 0, 0.678, 0.5], ["F", "4c", 0.1785, 0.543, 0.3359], ["F", "4c", 0.1846, 0.821, 0.3366], ["F", "4c", 0.2258, 0.693, 0.7764]], "relaxed_in": "r²SCAN", "starting_structure": "a calculated one from the Alexandria database"}, "values": {"electron_mass_mₑ": 0.66, "electron_masses_by_direction_mₑ": {"at 15° from the normal to the bc plane": 0.57, "along b": 0.7, "at 15° from c": 0.75}, "electron_density_of_states_mass_mₑ": 0.66, "effective_density_of_conduction_states_at_300_K_per_cm3": 1.4e+19, "conduction_bottom_at": "Γ", "distance_to_the_next_conduction_band_eV": 2.53, "hole_mass_mₑ": 16, "hole_masses_by_direction_mₑ": {"along b": 9.2, "at 2° from a": 13, "at 2° from the normal to the ab plane": "over 50"}, "hole_density_of_states_mass_mₑ": 15, "effective_density_of_valence_states_at_300_K_per_cm3": 1.5e+21, "valence_top_at": "zone-boundary point k = (0, 1, 0.5)", "distance_to_the_next_valence_band_eV": 0.39}, "ground_state": {"method": "r²SCAN", "program": "dft", "energy_above_hull_meV_per_atom": 127, "magnetic_order": "none"}, "notes_on_the_results": {"notes": ["Holes, whose edge lies at the zone-boundary point k = (0, 1, 0.5): 9.22 mₑ along b, 12.8 at 2° from a and 250 at 2° from the normal to the ab plane, with a harmonic mean of 15.8. Their density-of-states mass, with all bands and valleys, is 15.4 mₑ. At the edge's own wavevector, the next band lies 0.53 eV lower. Among the states within 0.1 eV of the edge, that vertical distance falls to about 0.39 eV.", "The gap of these bands, 1.78 eV, is well under HSE06's with spin–orbit coupling, 3.36, so their edges may be other states than the real ones, or have other shapes."], "on_the_method": {"known_error": "We have no test on bands as narrow as its holes', whose masses depend strongly on the functional, and whose real carriers often hop as small polarons."}}, "run_times": {"this_property": ["r²SCAN single point with band energies, 2 runs (9 atoms, 64 k-points): 20 s (bands at 154 k-points) and 28 s (bands at 109 k-points) on 4 vCPUs (AMD EPYC).", "r²SCAN single point with band energies, 3 runs (9 atoms, 64 k-points): from 11 s (bands at 186 k-points) to 15 s (bands at 320 k-points) on 16 vCPUs (AMD EPYC), summing to 37 s.", "BoltzTraP2, band interpolation and Boltzmann transport (9 atoms, 3 bands, 409 irreducible k-points): 5 s on 4 vCPUs (AMD EPYC).", "Together these used 13 vCPU-minutes."]}}